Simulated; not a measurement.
{"formula": "PuBO3", "space_group": "P2_1/m", "property": "magnetic ordering temperature, exchange couplings and magnons", "method": {"name": "r²SCAN+U (U = 1 eV on Pu) fit to collinear orders' energies, with a classical Monte Carlo", "program": "The DFT code and UppASD 6.0.2", "known_error": "Our tests had too few crystals with such spins to give its error."}, "notes": ["These values belong to the calculated collinear order, which may well not be the real one, and another order would have others.", "The couplings are from the energies of collinear orders, with the relaxed crystal held. 22 runs were made, in cells of up to 20 atoms. The k-meshes have 36 to 72 points.", "The Curie–Weiss temperature is much rougher than an ordering temperature, and can have the wrong sign where couplings compete.", "With the same couplings, quantum spins S would have mean-field and Curie–Weiss temperatures (S + 1)/S times as large as these classical ones.", "With a U the couplings and magnons may still be too strong. Classical spins order too low, which can hide that in the temperature.", "The remaining notes are on the crystal's structure and ground state.", "With spin–orbit coupling a gap in r²SCAN+U is usually too narrow, so it needn't be nearer the real one than the gap without.", "r²SCAN+U can choose the wrong magnetic order, or give one to a crystal that really has none."], "caution": "Some of these results are doubtful; see the notes after them.", "values": {"neel_temperature_K": null}, "structure": {"cell": {"a": 4.096, "b": 5.019, "c": 6.208, "beta": 106.83}, "sites": [["Pu", "2e", 0.1257, 0.25, 0.2741], ["B", "2e", 0.4991, 0.25, 0.7575], ["O", "2e", 0.8323, 0.25, 0.8874], ["O", "4f", 0.3444, 0.0136, 0.6755]], "relaxed_in": "r²SCAN+U (U = 1 eV on Pu)", "starting_structure": "a calculated one, made by putting other elements into a structure from the Materials Project or the Crystallography Open Database and relaxing it with the learned potential PET-OMat"}, "ground_state": {"method": "r²SCAN+U", "program": "dft", "energy_above_hull_meV_per_atom": 29, "magnetic_order": "antiferromagnetic", "kind_of_order_is_decided_in_this_method": false}, "notes_on_the_results": {"notes": ["Because of the f moments of Pu, none of the figures below is given as a value.", "They are fitted to E = −Σ J e·e over pairs of unit vectors, so a positive J favours parallel spins. There are 11 couplings, out to 8.1 Å, which take in those of longer bonds. The fit has no separate term for 3 bonds within that reach, the shortest at 5.83 Å, so their couplings are either missing or taken in by others. The model lacks a coupling between spins two steps apart along a row of neighbours, at 8.2 Å, which no order in a merely doubled cell can show. The fit misses the energies by 0.00 meV per spin, where those energies span 2.9 meV per spin. The spins are Pu 5.0 μB, by the orders' net moments. Spin–orbit coupling is left out, and the functional describes the f moments of Pu badly, so what follows may be far from the truth.", "The chief couplings in meV, each with the first atom's number of such neighbours and how their spins lie: Pu–Pu +0.73 (2 at 4.11 Å, parallel), −0.40 (2 at 4.11 Å, opposed), −0.24 (2 at 4.11 Å, opposed), +0.31 (2 at 4.31 Å, opposed), +0.01 (2 at 5.02 Å, parallel), +0.09 (2 at 5.77 Å, opposed), +0.03 (2 at 6.21 Å, parallel), +0.03 (2 at 6.37 Å, parallel), +0.03 (4 at 6.48 Å, parallel), 0.00 (4 at 7.98 Å, parallel), 0.00 (4 at 8.11 Å, parallel).", "All of one atom's couplings add up to: Pu +2.22 meV. In such a sum each counts as positive where it favours this order. In the model, parallel spins lie 0.47 meV per spin above this order, with the structure held.", "Cooled in UppASD, the model ends in a spiral or canted state, 0.07 meV per spin below this order. That gain is 5.9% of the cooled state's energy. In that state the Pu–Pu pairs at 4.11 Å that are opposed in this order have a mean cosine of −0.57, and the Pu–Pu pairs at 4.31 Å that are opposed in this order have a mean cosine of +0.22.", "In a classical Monte Carlo (UppASD) the cooled state orders at 5.1 K, against 9.1 K in mean field. That state isn't the collinear order that was calculated. The Curie–Weiss temperature is +4.9 K for these classical spins.", "The remaining notes are on the crystal's structure and ground state.", "The crystal lies 29 meV per atom above another structure of this formula, one from OQMD in space group Cmcm.", "The ground state's moments on plutonium are the spins alone, without the orbital moments that spin–orbit coupling brings. The real moments on plutonium, and their order, may be quite different, or they may vanish.", "The magnetic order is undecided, since the lowest states are too close to rank with confidence.", "The gap depends on the order: in r²SCAN+U and on the same k-points, another state, with a net moment of 5.0 μB per formula unit, has a gap that is 0.19 eV narrower."]}, "run_times": {"this_property": ["r²SCAN+U single point, 18 runs (spin-polarised): from 51 s (10 atoms, 72 k-points) to 3.3 min (20 atoms, 40 k-points) on 4 vCPUs (Intel Xeon), summing to 30 min.", "r²SCAN+U single point, 4 runs (20 atoms, 40 k-points, spin-polarised): 9 to 38 s each on 16 vCPUs, summing to 88 s.", "UppASD, classical Heisenberg Monte Carlo temperature scan with the model's ground state (2 spins and 28 couplings per cell, supercells of some thousands of spins): 47 s on 16 vCPUs (AMD EPYC).", "Together these used 2.6 vCPU-hours."]}}